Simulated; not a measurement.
{"formula": "Y4SbTe3", "space_group": "I4/mmm", "property": "Mössbauer parameters", "of": {"nucleus": "121Sb"}, "method": {"name": "r²SCAN+rVV10", "program": "dft", "known_error": "In our tests its isomer shifts missed 16 measured ones by 0.5 mm/s on average, and its quadrupole couplings missed 83 measured ones of various elements, three of them Sb's, by 10% in the median."}, "notes": ["The parameters are for atoms at rest. Velocities are for the γ ray of 37.13 keV. The coupling is eQVzz, for the ground level's tabulated quadrupole moment Q of −543 mb (Stone, IAEA, INDC(NDS)-0833, 2021).", "The isomer shift is against InSb, from the density at the nucleus by a straight line that is fitted to the measured shifts of 16 sites. In our tests that line put InSb itself at +0.47 mm/s, and not at zero. How well it ranks similar crystals hasn't been tested.", "Spin–orbit coupling is left out, which can move the gradients at and beside Sb and Te. In our tests it moved some heavy elements' by next to nothing, and Bi's in Bi₂Se₃ by over half."], "structure": {"cell": {"a": 6.146, "c": 12.316}, "sites": [["Y", "4c", 0, 0.5, 0], ["Y", "4e", 0, 0, 0.2438], ["Sb", "2a", 0, 0, 0], ["Te", "2b", 0, 0, 0.5], ["Te", "4d", 0, 0.5, 0.25]], "relaxed_in": "r²SCAN+rVV10", "starting_structure": "a calculated one from the Alexandria database"}, "values": {"sites": {"Sb": {"isomer_shift_mm_per_s": 1.78, "quadrupole_coupling_mm_per_s": 1.64, "Vzz_1e21_V_per_m2": -3.75, "asymmetry": 0, "Vzz_axis": "along c (towards a neighbouring Y)"}}}, "ground_state": {"method": "r²SCAN+rVV10", "program": "dft", "energy_above_hull_meV_per_atom": 12, "magnetic_order": "none"}, "notes_on_the_results": {"notes": ["By Löwdin's projections, Sb's valence shell holds 1.50 s and 4.02 p electrons, of which the p orbital along the axis of Vzz holds 1.35 electrons, and the two across it 1.33 each on average. These counts move charge from anions to cations, so they compare only between sites with like neighbours, and to about 0.03 electron. In our tests an imbalance of under 0.2 electron followed the gradient poorly. In a few test crystals an s electron was worth about −19 mm/s of shift, and a p electron +1."]}, "run_times": {"this_property": ["r²SCAN+rVV10 single point with electric field gradients, 2 runs (8 atoms): 10 s (864 k-points) and 20 s (2,025 k-points) on 16 vCPUs (AMD EPYC).", "r²SCAN+rVV10 single point (8 atoms, 392 k-points): 28 s on 4 vCPUs (AMD EPYC).", "Together these used 9.9 vCPU-minutes."]}}